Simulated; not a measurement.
{"formula": "Rb4Bi3SbSe8", "space_group": "R-3m", "property": "electric field gradients and quadrupole couplings", "method": {"name": "r²SCAN+rVV10", "program": "dft", "known_error": "In our tests on 74 crystals, 83 quadrupole couplings of various elements lay typically 10% from the measured ones, and within 25% four times in five, though small ones can be far off."}, "notes": ["The gradients are for atoms at rest. Vzz is the tensor's principal value of largest size. A coupling is the size of eQVzz/h, for the isotope's tabulated quadrupole moment Q (Stone, IAEA, INDC(NDS)-0833, 2021, and for Bi arXiv:2503.19488). A site's number counts its element's sites in the structure's order. The gradients are calculated with harder PAW data than usual, which can change the gradients at elements other than Bi by about a tenth.", "Spin–orbit coupling is left out, which can move the gradients at and beside Bi and Sb. In our tests it moved some heavy elements' by next to nothing, and Bi's in Bi₂Se₃ by over half.", "The remaining notes are on the crystal's structure and ground state.", "Without spin–orbit coupling, the gap in r²SCAN+rVV10 of a compound of Pb, Bi or Po can be far wider than the real one, as it is in PbTe and Bi₂Te₃.", "With spin–orbit coupling a gap in r²SCAN+rVV10 is usually too narrow, so it needn't be nearer the real one than the gap without."], "caution": "Some of these results are doubtful; see the notes after them.", "structure": {"cell": {"a": 8.522, "c": 23.898}, "sites": [["Rb", "3a", 0, 0, 0], ["Rb", "9e", 0.5, 0, 0], ["Bi", "9d", 0.5, 0, 0.5], ["Sb", "3b", 0, 0, 0.5], ["Se", "6c", 0, 0, 0.2354], ["Se", "18h", 0.1642, 0.8358, 0.568]], "relaxed_in": "r²SCAN+rVV10", "starting_structure": "a calculated one from the Alexandria database"}, "values": {"sites": {"Rb1": {"Vzz_1e21_V_per_m2": -4.73, "asymmetry": 0.0, "isotope": "87Rb", "quadrupole_coupling_size_MHz": 15.3, "highest_NQR_line_MHz": 7.64}, "Rb2": {"Vzz_1e21_V_per_m2": -5.1, "asymmetry": 0.07, "isotope": "87Rb", "quadrupole_coupling_size_MHz": 16.5, "highest_NQR_line_MHz": 8.24}, "Bi": {"Vzz_1e21_V_per_m2": 1.5, "asymmetry": 0.32, "Vzz_axis": "at 52° to its shortest bond (to Se)", "isotope": "209Bi", "quadrupole_coupling_size_MHz": 15.3, "highest_NQR_line_MHz": 2.53}, "Sb": {"Vzz_1e21_V_per_m2": 0.6, "asymmetry": 0.0, "isotope": "121Sb", "quadrupole_coupling_size_MHz": 7.9, "highest_NQR_line_MHz": 2.37}, "Se1": {"Vzz_1e21_V_per_m2": -2.17, "asymmetry": 0.0}, "Se2": {"Vzz_1e21_V_per_m2": 3.3, "asymmetry": 0.93}}}, "ground_state": {"method": "r²SCAN+rVV10", "program": "dft", "energy_above_hull_meV_per_atom": 12, "magnetic_order": "none"}, "notes_on_the_results": {"notes": ["By Löwdin's projections, Bi's p orbital along the axis of Vzz holds 0.75 electrons, and the two across it 0.75 each on average. These counts move charge from anions to cations, so they compare only between sites with like neighbours, and to about 0.03 electron. In our tests an imbalance of under 0.2 electron followed the gradient poorly.", "Where the asymmetry is near 1, Vzz's sign and axis say little."]}, "run_times": {"this_property": ["r²SCAN+rVV10 single point with electric field gradients (16 atoms, 108 k-points, 800 eV cutoff): 34 s on 16 vCPUs (Intel Xeon).", "r²SCAN+rVV10 single point (16 atoms, 108 k-points): 15 s on 16 vCPUs (Intel Xeon).", "Together these used 13 vCPU-minutes."]}}